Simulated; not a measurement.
{"material": "amorphous Si₈₇Y₁₃ oxide", "family": "silicate glasses and oxynitrides", "design": {"base": "Si", "second": "Y", "second_percent": 13, "third": null, "third_percent": 0, "fourth": null, "fourth_percent": 0, "nitrogen": 0}, "nominal_atomic_percent": {"O": 65.93, "Si": 29.64, "Y": 4.43}, "method": "The learned potential PET-MAD-S 1.6 cooled 6 melts of about 99 atoms (starting temperature 4000 to 4400 K) at 87 to 97 K/ps, with its pressure corrected to DFT's, to 45% of their starting temperature, and then to 300 K in a few ps. r²SCAN+rVV10 then relaxed each glass's atoms and volume at 0 K. Springs kept the hot anions from pairing. So fast a quench leaves more disorder than a real glass has, and the composition may really crystallise or unmix. VASP then calculated the cells in r²SCAN+rVV10 at one k-point, without spin. A cell counts as relaxed if no force is over 0.15 eV/Å. A learned potential proposes how the ions follow a strain or a field, and directions in which it slides are pinned. That can leave one cell's modulus a fifth too high. The moduli are Voigt's averages, an upper bound. Neighbours are counted within 1.32 times the cation's usual distance to its three nearest anions, and their means are over the cations. The mean bond length averages each kind of bond's median. The formation energy is from the elements' crystals and molecules, whose runs had their own cutoff and k-meshes, with no correction. The electrons' responses are plain r²SCAN's. The spectrum is of independent electrons on a finer mesh, with the empty bands raised by HSE06's shift. Tauc's line is fitted where α is 30,000 to 200,000 per cm, and no gap is given where it ends well below the cells' lowest transitions. The index is at 633 nm, from ε∞ in a finite field, with that spectrum's dispersion.", "check_against_measurements": {"summary": "Against measurements on dense films and bulk glasses of oxides and oxynitrides, this method's mean error, and its root-mean-square error in a change, were: density 1% low and 5% (45 cases); Young's modulus 18% low and 21% (29 cases); index 1% high and 3% (34 cases); dielectric constant κ 3% low and 37% (76 cases); Tauc gap 13% low and 23% (31 cases, and 1 with no value). Over amorphous materials of all sorts, they were 1% high and 2% for 50 bond lengths, and 1% high and 13% for 53 coordination numbers. No formation energy or thermal conductivity was compared.", "properties": {"density": {"bar": "met", "least_change_taken_as_resolved": "12%"}, "Young's modulus": {"bar": "missed, with an error in a change of 21% (23% among films), against a bar of 11% and 64% for predicting no change", "least_change_taken_as_resolved": "26%"}, "refractive index": {"bar": "missed, with an error in a change of 4.1% among films, against a bar of 3.5% and 19% for predicting no change", "least_change_taken_as_resolved": "7%"}, "dielectric constant κ": {"bar": "missed, with an error in a change of 37% (45% among films), against a bar of 15% and 90% for predicting no change", "least_change_taken_as_resolved": "57%"}, "Tauc gap": {"bar": "missed, with an error in a change of 23%, against a bar of 9% and 39% for predicting no change", "least_change_taken_as_resolved": "26%"}, "mean bond length": {"bar": "missed, with an error in a change of 2.7% among films, against a bar of 2% and 22% for predicting no change", "least_change_taken_as_resolved": "4%"}, "mean coordination number": {"bar": "missed, with an error in a change of 13% (15% among films), against a bar of 10% and 69% for predicting no change", "least_change_taken_as_resolved": "17%"}}}, "density_g_per_cm3": {"mean": 2.601, "standard_error": 0.053, "cells": 5}, "youngs_modulus_gpa": {"mean": 63.561, "standard_error": 3.478, "cells": 5}, "refractive_index": {"mean": 1.544, "standard_error": 0.007, "cells": 3}, "static_dielectric_constant": {"mean": 5.421, "standard_error": 0.19, "cells": 3}, "tauc_gap_ev": {"mean": 6.77, "standard_error": 0.041, "cells": 3}, "mean_coordination": {"mean": 4.2, "standard_error": 0.034, "cells": 5}, "mean_bond_length_angstrom": {"mean": 1.731, "standard_error": 0.012, "cells": 5}, "formation_energy_ev_per_atom": {"mean": -3.049, "standard_error": 0.013, "cells": 5}, "reuss_lower_bound_on_youngs_modulus_gpa": 54.492, "neighbours": {"O": {"Si": {"number": 1.802, "median_distance_angstrom": 1.623}, "Y": {"number": 0.368, "median_distance_angstrom": 2.263}}, "Si": {"O": {"number": 4.007, "median_distance_angstrom": 1.623}}, "Y": {"O": {"number": 5.5, "median_distance_angstrom": 2.263}}}, "spectrum": {"note": "Near and below the gap it includes the defect states that so fast a quench leaves.", "photon_energy_ev": [5.8, 6.3, 6.8, 7.3, 7.8, 8.3, 8.8, 9.3, 9.8], "epsilon_2": [0.001, 0.01, 0.024, 0.114, 0.25, 0.556, 0.893, 1.108, 1.312]}, "notes_on_the_results": {"remarks": ["Cell 3 gave no relaxation. The relaxation stalled.", "HSE06's highest filled and lowest empty levels at Γ, which may be a defect's, lie 5.71, 5.89, 5.84 eV apart in the cells. It puts the six levels on each side of the gap 1.18 eV further apart, on average, than r²SCAN does.", "Tauc's line is fitted to the cells' mean r²SCAN spectrum of independent electrons, raised by that much, where α is 30,000 to 200,000 cm⁻¹. α first reaches 10,000 cm⁻¹ at 6.95 eV and 100,000 cm⁻¹ at 8.10 eV.", "The cells' own indices are 1.530, 1.548, 1.554, and those cells' mean density is 2.664 g/cm³."]}, "run_times": ["melt and quench on the learned potential PET-MAD-S 1.6 (with VASP's single points, to correct its pressure), 6 runs (97 to 102 atoms): 4,689 to 10,031 s each on 4 vCPUs (AMD EPYC, Intel Xeon).", "r²SCAN+rVV10 relaxation in VASP, 6 runs (97 to 102 atoms): 278 to 676 s each on 16 vCPUs (AMD EPYC).", "r²SCAN response to a field in VASP, 3 runs (97 to 102 atoms): 1,755 to 2,479 s each on 16 vCPUs (AMD EPYC).", "r²SCAN+rVV10 force constants in VASP, 3 runs (97 to 102 atoms): 431 to 699 s each on 16 vCPUs (AMD EPYC, Intel Xeon).", "r²SCAN+rVV10 elastic constants in VASP, 5 runs (97 to 102 atoms): 1,066 to 1,884 s each on 16 vCPUs (AMD EPYC, Intel Xeon).", "HSE06 levels in VASP, 3 runs (97 to 102 atoms): 194 to 211 s each on 16 vCPUs (AMD EPYC).", "r²SCAN optical spectrum in VASP, 3 runs (97 to 102 atoms): 395 to 840 s each on 16 vCPUs (AMD EPYC, Intel Xeon).", "r²SCAN response to a field in VASP (again, by damped steps, as the Born charges had missed their sum rule), 2 runs (97 to 102 atoms): 909 to 3,107 s each on 16 vCPUs (AMD EPYC, Intel Xeon)."]}